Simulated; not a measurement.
{"formula": "NiNb4Se8", "space_group": "P6_3/mmc", "property": "band gap", "method": {"name": "HSE06, without phonons or spin–orbit coupling", "program": "dft", "known_error": "In our tests on 44 magnetic insulators of 3d metals, HSE06 missed the measured gap, mostly an edge of absorption, by 0.7 eV on average, and was usually too wide."}, "notes": ["The least direct gap is taken within one spin.", "HSE06's band edges were sought on its k-mesh, at points where the ground state's bands lie at or near their edges, and where its own levels pointed to a narrower gap. So a place that symmetry doesn't fix is usually taken from those bands, and is only rough.", "HSE06 can open a false gap in a magnetic chalcogenide, pnictide or intermetallic compound of V, Cr, Fe, Co or Ni that is really a metal, or make a real gap far too wide: in one of our tests three times the measured one.", "Coordinates of k are in the reciprocal axes of the conventional cell.", "The remaining notes are on the crystal's structure and ground state.", "Without a U, r²SCAN can turn an insulating sulfide or selenide with moments into a metal, as r²SCAN did GaV₄S₈ in our tests, though most such metals had no gap in HSE06 either.", "r²SCAN can give a metal moments that are too large, or that the real one lacks, and can choose the wrong order."], "values": {"band_gap_eV": 0.17, "gap_type": "between opposite spins", "valence_top_at": "near k = (0.28, 0, 0.17)", "conduction_bottom_at": "near k = (0.43, 0, 0)", "least_direct_gap_eV": 0.3, "least_direct_gap_at": "near k = (0.37, 0, 0)"}, "structure": {"cell": {"a": 6.968, "c": 12.617}, "sites": [["Ni", "2a", 0, 0, 0], ["Nb", "2b", 0, 0, 0.25], ["Nb", "6h", 0.4906, 0.9812, 0.25], ["Se", "4f", "1/3", "2/3", 0.1128], ["Se", "12k", 0.1676, 0.3352, 0.62]], "relaxed_in": "r²SCAN", "starting_structure": "a calculated one from the Materials Project"}, "ground_state": {"method": "r²SCAN", "program": "dft", "energy_above_hull_meV_per_atom": 0, "band_gap_eV": 0.0, "magnetic_order": "ferromagnetic"}, "notes_on_the_results": {"notes": ["The valence top is in the majority spin, and the conduction bottom in the other.", "At their nearest, the two edges' k-points lie 0.17 Å⁻¹ apart."]}, "run_times": {"this_property": ["HSE06 single point with band energies, 4 runs (26 atoms, 32 k-points, spin-polarised): from 2.4 min (bands at 7 k-points) to 3.1 min (bands at 10 k-points) on 32 vCPUs (AMD EPYC), summing to 11 min.", "PBEsol+U single point, 4 runs (26 atoms, 18 k-points, spin-polarised): 23 s to 2.2 min each on 4 vCPUs (Intel Xeon 6975P-C), summing to 5.0 min.", "PBEsol+U search for the lowest filling of the orbitals (26 atoms, 18 k-points, spin-polarised, light settings): 29 s on one H100 GPU.", "PBEsol+U single point, 2 runs (26 atoms, 18 k-points, spin-polarised): 4.8 to 8.0 min each on 4 vCPUs (Intel Xeon).", "Together these used 7.1 vCPU-hours and 29 s of an H100."]}}